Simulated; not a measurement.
{"material": "amorphous Al₆₁P₁₇B₁₄Si₈ oxide", "nominal_atomic_percent": {"Al": 22.51, "B": 5.17, "O": 63.1, "P": 6.27, "Si": 2.95}, "how_its_cells_were_made": "The learned potential PET-MAD-S 1.6 cooled 6 melts of about 100 atoms (starting temperature 3400 to 3900 K) at 94 to 110 K/ps, with its pressure corrected to DFT's, to 45% of their starting temperature, and then to 300 K in a few ps. VASP, in r²SCAN+rVV10 without spin, then relaxed each glass's atoms and volume at 0 K. Springs kept the hot anions from pairing. So fast a quench leaves more disorder than a real glass has, and the composition may really crystallise or unmix.", "cell": "Number 3 of 6. One cell's values scatter about the glass's.", "atoms_in_the_cell": {"Al": 23, "B": 5, "O": 63, "P": 6, "Si": 3}, "structure": {"method": "A learned potential's quench, last relaxed in r²SCAN+rVV10 by our DFT code.", "cubic_cell_side_angstrom": 10.546, "positions_angstrom": {"Al": [[7.39, 0.93, 7.31], [2.45, 1.57, 7.53], [7.37, 5.93, 2.95], [9.89, 5.39, 4.69], [5.11, 2.1, 5.98], [3.53, 4.52, 6.67], [8.56, 1.83, 0.09], [4.21, 10.39, 3.96], [7.14, 3.47, 8.24], [6.02, 9.18, 5.64], [3.75, 7.64, 0.28], [9.89, 1.94, 8.24], [4.74, 7.23, 3.35], [3.31, 10.26, 9.89], [5.84, 5.26, 10.51], [7.92, 1.03, 2.61], [9.32, 9.93, 6.23], [3.96, 3.78, 9.32], [0.42, 0.92, 2.0], [1.79, 6.1, 8.9], [2.9, 5.3, 1.22], [10.31, 7.55, 7.44], [5.38, 7.99, 8.67]], "B": [[7.98, 4.4, 1.36], [4.78, 10.29, 7.72], [1.59, 9.45, 0.86], [8.25, 3.25, 4.46], [8.16, 7.43, 5.35]], "O": [[6.63, 2.51, 6.79], [9.2, 8.08, 6.02], [10.07, 5.74, 6.53], [6.64, 7.47, 2.5], [4.08, 6.78, 1.78], [10.44, 3.32, 7.24], [7.26, 4.27, 4.9], [7.48, 6.09, 10.07], [5.84, 0.46, 8.09], [2.34, 6.56, 10.52], [4.12, 8.81, 9.52], [6.63, 4.87, 1.55], [0.87, 1.44, 3.59], [2.4, 4.72, 5.4], [5.88, 9.44, 0.99], [9.13, 1.0, 6.97], [10.5, 2.72, 9.82], [7.47, 10.14, 6.06], [0.17, 10.18, 5.14], [4.9, 0.72, 2.64], [6.86, 7.62, 5.58], [1.59, 4.14, 0.54], [2.49, 2.64, 9.29], [2.91, 9.19, 1.05], [8.76, 5.01, 2.31], [5.19, 5.08, 6.24], [0.63, 9.75, 1.69], [3.47, 0.19, 8.07], [3.8, 2.77, 7.08], [0.81, 6.12, 4.12], [1.55, 1.63, 0.83], [4.98, 3.27, 4.61], [3.25, 6.81, 4.33], [5.02, 6.66, 9.77], [9.54, 0.37, 9.76], [5.74, 4.01, 9.09], [4.94, 0.47, 5.46], [5.01, 8.98, 7.17], [1.91, 1.39, 5.85], [10.27, 9.34, 7.75], [2.49, 10.2, 4.18], [0.25, 5.17, 8.83], [5.68, 5.67, 3.85], [9.48, 3.71, 4.63], [9.36, 1.44, 1.69], [4.2, 4.43, 0.38], [8.52, 6.51, 4.35], [9.37, 7.34, 9.01], [7.09, 8.26, 8.83], [1.46, 9.7, 9.94], [8.43, 4.63, 7.96], [2.56, 4.86, 2.9], [1.43, 7.3, 7.75], [8.04, 2.08, 8.86], [4.38, 0.9, 0.04], [5.0, 8.82, 4.15], [8.24, 3.53, 0.41], [0.92, 0.97, 8.23], [7.76, 2.11, 3.94], [8.23, 8.27, 0.53], [6.94, 1.26, 1.06], [3.11, 5.01, 8.28], [7.85, 9.83, 2.75]], "P": [[1.36, 2.82, 10.43], [9.93, 4.68, 7.69], [5.75, 4.55, 4.91], [8.05, 7.44, 9.73], [2.27, 5.65, 4.16], [1.34, 0.52, 4.73]], "Si": [[7.19, 8.79, 1.72], [0.21, 10.24, 8.99], [5.46, 0.51, 1.16]]}}, "density": {"method": "The volume that VASP's r²SCAN+rVV10 gave after the learned potential's quench.", "known_error": "It was 4% from the measured density (root mean square) in 45 oxide glasses and dense films.", "g_per_cm3": 2.76}, "thermal_conductivity": {"method": "Calculated by the harmonic theory of Allen and Feldman, in r²SCAN+rVV10 without spin, by our plane-wave PAW DFT code. That relaxed the cell's atoms again at its volume, to 0.003 eV/Å, and found its force constants by perturbation theory, at 500 eV and Γ. They were interpolated to 4×4×4 wavevectors, with the long-ranged forces of the Born charges. A mode's diffusivity sums its couplings to the others by the heat flux, and we gave that sum's delta function a Gaussian's standard deviation of 1.6 meV, which is four spacings of the lower half of the modes. The modes have Bose–Einstein statistics, and the structure is frozen at every temperature. Anharmonicity, the long free paths of sound waves, any electrons' heat and a film's interfaces are left out.", "known_error": "It usually reads low, and it failed its check on films. For about 55 bulk oxide glasses at room temperature, it gave a median 0.8 of the measured value, and 0.65 to 1.1 for eight in ten. About a quarter of those were measured as diffusivities, which we multiplied by our own heat capacities. For 19 oxide and nitride films the median was 0.8 too, but that range was 0.5 to 1.6, and it predicted the changes between one laboratory's films no better than assuming none. In–Zn and In–Ga–Zn oxides read 0.45 to 0.75, and no oxide of Hf or Zr could be checked. Other temperatures are nearly unchecked, and the cold values can be much lower still, as Si₃N₄'s was at 100 K.", "at_300_k_w_per_m_k": 1.03, "along_x_y_and_z_at_300_k_w_per_m_k": [1.08, 0.997, 1.0], "by_temperature_w_per_m_k": {"100 K": 0.44, "150 K": 0.654, "200 K": 0.817, "250 K": 0.938, "300 K": 1.03, "400 K": 1.15, "500 K": 1.22, "600 K": 1.26}}, "dielectric_response": {"method": "Perturbation theory in r²SCAN+rVV10 by our DFT code, on a shifted 2×2×2 mesh, with the ions' part from the harmonic modes at Γ. One soft mode can dominate that part in a cell.", "known_error": "These weren't themselves checked against measurements. In 356 oxide cells both constants were a median 2% above those of a method in VASP, whose static constant erred by about 25% against measured oxides. That one was 1.6 to 1.8 times too high for five of nine films with much La or Zr, and only 0.4 to 0.6 of the four highest measured constants, those of Nb₂O₅, SrTa₂O₆, LaLuO₃ and a bismuth borate.", "electronic_dielectric_constant": 2.51, "static_dielectric_constant": 6.09, "mean_born_charges_e": {"Al": 2.8, "B": 2.15, "O": -1.68, "P": 3.49, "Si": 3.13}}, "run_times": ["r²SCAN+rVV10 relaxation, perturbation theory with a field and Allen–Feldman sums in our DFT code (100 atoms): 362 s on 16 vCPUs (Intel Xeon)."]}